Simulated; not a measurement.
{"formula": "TiNb2Ir3", "space_group": "Cmmm", "property": "Mössbauer parameters", "of": {"nucleus": "193Ir"}, "method": {"name": "r²SCAN", "program": "dft", "known_error": "These runs use's own PAW data, which differ from the ground state's."}, "notes": ["Spin–orbit coupling is left out, which can move the gradients at and beside Ir. In our tests it moved some heavy elements' by next to nothing, and Bi's in Bi₂Se₃ by over half."], "caution": "Some of these results are doubtful; see the notes after them.", "values": {"sites": {"Ir1": {"isomer_shift_mm_per_s": 1.18, "quadrupole_splitting_mm_per_s": 0.79, "Vzz_1e21_V_per_m2": 4.96, "asymmetry": 0.46, "Vzz_axis": "along c"}, "Ir2": {"isomer_shift_mm_per_s": 1.18, "quadrupole_splitting_mm_per_s": 0.83, "Vzz_1e21_V_per_m2": 5.34, "asymmetry": 0.15, "Vzz_axis": "along c"}}, "mean_isomer_shift_mm_per_s": 1.18}, "structure": {"cell": {"a": 4.092, "b": 12.277, "c": 7.437}, "sites": [["Ti", "4i", 0, 0.331, 0], ["Nb", "2a", 0, 0, 0], ["Nb", "2d", 0, 0, 0.5], ["Nb", "4j", 0, 0.3337, 0.5], ["Ir", "4l", 0, 0.5, 0.2371], ["Ir", "8n", 0, 0.1673, 0.2348]], "relaxed_in": "r²SCAN", "starting_structure": "a calculated one from the Alexandria database"}, "ground_state": {"method": "r²SCAN", "program": "dft", "energy_above_hull_meV_per_atom": null, "magnetic_order": "none"}, "notes_on_the_results": {"notes": ["The parameters are for atoms at rest. Velocities are for the γ ray of 73 keV. The splitting has the sign of eQVzz, for the ground level's tabulated quadrupole moment Q of +751 mb (Stone, IAEA, INDC(NDS)-0833, 2021). A site's number counts its element's sites in the structure's order.", "At Ir1, a coarser mesh of k-points changes the quadrupole splitting by 0.13 mm/s.", "At Ir2, a coarser mesh of k-points changes the quadrupole splitting by 0.12 mm/s.", "By Löwdin's projections in the DFT code, Ir1's d orbitals hold 7.93 electrons, and dxy + dx²−y² − (dxz + dyz)/2 − dz² is −0.03, with z along the axis of Vzz; Ir2's d orbitals hold 7.94 electrons, and dxy + dx²−y² − (dxz + dyz)/2 − dz² is −0.04, with z along the axis of Vzz. These counts move charge from anions to cations, so they compare only between sites with like neighbours, and to about 0.03 electron. A positive imbalance makes Vzz more positive, but uneven p orbitals, which aren't counted, often outweigh it.", "The isomer shift is against Ir metal, from the density at the nucleus by a straight line that is fitted to the measured shifts of 7 sites. So few sites make the known error itself unsure, and five of them are complex ions, which we calculated in salts of our own choice.", "The remaining notes are on the crystal's structure and ground state.", "We don't give the energy above the hull, which is in doubt."]}, "run_times": {"this_property": ["r²SCAN single point with electric field gradients (12 atoms, 1,120 k-points): 2.3 min on 4 vCPUs (Intel Xeon).", "r²SCAN single point with electric field gradients on a coarser k-mesh as a check (12 atoms, 480 k-points): 30 s on 4 vCPUs (Intel Xeon).", "r²SCAN single point (12 atoms, 480 k-points): 39 s on 4 vCPUs (AMD EPYC).", "Together these used 14 vCPU-minutes."]}}